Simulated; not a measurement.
{"material": "amorphous Fe₆₈Zr₂₀Co₁₂", "nominal_atomic_percent": {"Co": 12.0, "Fe": 68.0, "Zr": 20.0}, "how_its_cells_were_made": "The learned potential PET-OMat-S 1.0 cooled 4 melts of about 100 atoms (starting temperature 1500 to 1600 K) at 12 to 13 K/ps, with its pressure corrected to DFT's, to 45% of their starting temperature, and then to 300 K in a few ps. VASP, in r²SCAN at one k-point, with collinear spin from a ferromagnetic start, then relaxed each glass's atoms and volume at 0 K. So fast a quench leaves more disorder than a real glass has, and the composition may really crystallise or unmix.", "cell": "Number 2 of 4. One cell's values scatter about the glass's.", "atoms_in_the_cell": {"Co": 12, "Fe": 68, "Zr": 20}, "structure": {"method": "A learned potential's quench, relaxed in r²SCAN by VASP.", "cubic_cell_side_angstrom": 11.177, "positions_angstrom": {"Co": [[0.74, 5.75, 10.54], [8.57, 3.07, 8.96], [9.0, 9.07, 1.35], [8.55, 1.54, 2.66], [10.72, 7.25, 9.11], [6.87, 8.4, 7.75], [7.51, 8.15, 3.21], [4.2, 7.74, 0.88], [3.82, 6.78, 8.92], [1.53, 7.3, 1.72], [3.21, 10.61, 8.06], [8.32, 6.75, 1.3]], "Fe": [[10.76, 1.38, 3.55], [9.53, 8.62, 7.76], [10.86, 2.41, 1.2], [3.71, 1.32, 1.52], [9.54, 3.43, 3.57], [11.05, 3.14, 9.92], [11.08, 3.1, 5.58], [10.53, 7.47, 0.35], [11.11, 7.09, 6.28], [6.73, 3.53, 10.42], [5.62, 6.41, 7.27], [4.81, 4.0, 0.75], [10.36, 2.18, 7.68], [10.51, 9.52, 5.65], [6.27, 5.33, 5.12], [5.26, 7.56, 5.09], [8.39, 6.55, 8.1], [1.38, 5.03, 6.05], [10.24, 10.91, 7.74], [9.87, 0.17, 1.36], [6.65, 8.48, 0.93], [8.18, 1.19, 7.57], [8.34, 8.09, 10.18], [3.62, 4.88, 7.21], [9.67, 0.93, 9.85], [1.38, 8.51, 4.63], [8.07, 10.23, 8.88], [7.1, 3.62, 3.6], [10.61, 4.94, 7.79], [8.24, 10.23, 6.37], [4.31, 8.51, 7.47], [7.06, 1.12, 9.82], [4.58, 4.16, 9.48], [5.32, 3.44, 6.12], [0.7, 0.12, 11.09], [2.22, 4.55, 9.24], [6.43, 9.75, 4.87], [7.84, 10.62, 0.07], [8.97, 10.22, 3.92], [0.22, 9.46, 1.46], [8.76, 2.55, 0.22], [1.25, 3.21, 7.64], [6.13, 2.46, 8.11], [2.78, 7.11, 6.08], [3.71, 5.34, 4.7], [1.03, 0.71, 8.87], [4.8, 1.73, 10.42], [1.56, 6.47, 8.18], [2.96, 5.33, 2.12], [5.25, 8.92, 2.93], [7.59, 4.43, 1.37], [7.18, 10.53, 2.46], [0.54, 10.49, 3.71], [2.71, 0.98, 3.85], [3.11, 11.17, 10.5], [8.39, 5.62, 3.48], [3.21, 5.86, 11.03], [2.79, 3.07, 5.67], [10.34, 9.64, 10.1], [6.97, 4.64, 8.2], [1.33, 0.93, 1.96], [9.62, 0.98, 5.58], [5.23, 10.58, 0.92], [4.3, 1.18, 5.61], [10.44, 5.32, 4.78], [3.37, 7.46, 3.45], [1.36, 6.19, 3.93], [4.96, 0.18, 3.29]], "Zr": [[3.47, 2.01, 8.15], [4.55, 3.11, 3.46], [10.32, 7.76, 3.33], [2.26, 2.99, 0.11], [7.01, 1.23, 4.85], [5.31, 9.31, 9.87], [6.14, 6.27, 10.33], [1.45, 3.44, 3.42], [1.2, 0.71, 6.09], [2.81, 9.84, 2.1], [5.7, 6.16, 2.5], [5.76, 11.02, 7.45], [10.74, 5.09, 1.74], [1.94, 8.44, 10.49], [1.24, 9.14, 7.61], [8.44, 3.87, 6.14], [6.43, 1.8, 1.35], [3.56, 9.79, 5.22], [8.18, 7.45, 5.61], [9.16, 5.24, 10.3]]}}, "density": {"method": "The volume that VASP's r²SCAN gave after the learned potential's quench.", "known_error": "Against 31 measured amorphous metals it was 3% high on average, and its root-mean-square error in a change was 9%.", "g_per_cm3": 7.53}}